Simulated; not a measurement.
{"formula": "AlSe", "space_group": "P6_3mc", "property": "relaxed structure and formation energy", "method": {"name": "r²SCAN+rVV10", "program": "dft", "known_error": "On layered crystals in our tests, it missed measured formation enthalpies by 0.08 eV per atom and volumes by 1.9% on average. Its competing phases and elements may have used any of our builds. Put on one zero, their energies agreed within 0.13 meV per atom in nine of ten, but about one magnetic run in fifty ended in another state."}, "notes": ["The hull is built from a list of measured and predicted phases of these elements, in the same method. Most of those were relaxed by a learned potential and then loosely by DFT, which in a few left the potential's cell as it was.", "A label such as Al1 counts that element's sites, in the structure's order.", "The formation energy is relative to fcc Al and trigonal Se.", "The gap in r²SCAN+rVV10 is typically 20 to 30% too narrow, by our tests."], "caution": "Some of these results are doubtful; see the notes after them.", "values": {"formation_energy_eV_per_atom": -0.819, "energy_above_hull_meV_per_atom": 11, "cohesive_energy_eV_per_atom": 4.04, "band_gap_eV": 1.46, "gap_is_direct": false, "least_direct_gap_eV": 2.64, "density_g_per_cm3": 3.52, "volume_Å3_per_atom": 25.01, "magnetic_order": "none", "dimensions_of_bonding": 2, "is_polar": true, "nearest_neighbours_Å": {"Al–Se": 2.45}, "neighbours": {"Al1, Al2, Al3 and Al4": "3 Se at 2.45 Å and 1 Al at 2.58 Å [AlSe₃, with angles of 100°]", "Se1, Se2, Se3 and Se4": "3 Al at 2.45 Å"}, "lowest_mixture_of_other_formulas": [{"formula": "Al2Se3", "space_group": "Pnma", "share_of_atoms": 0.833, "formation_energy_eV_per_atom": -0.996, "structure_is_by_analogy": true}, {"formula": "Al", "share_of_atoms": 0.167}], "energy_above_that_mixture_meV_per_atom": 11}, "structure": {"cell": {"a": 3.746, "c": 32.928}, "sites": [["Al", "2a", 0, 0, 0], ["Al", "2a", 0, 0, 0.0783], ["Al", "2b", "1/3", "2/3", 0.2503], ["Al", "2b", "1/3", "2/3", 0.3286], ["Se", "2a", 0, 0, 0.2155], ["Se", "2a", 0, 0, 0.3634], ["Se", "2b", "1/3", "2/3", 0.1131], ["Se", "2b", "1/3", "2/3", 0.9652]], "relaxed_in": "r²SCAN+rVV10", "before_relaxation": {"source": "a guess, made by putting other elements into another crystal's structure, and relaxing or resizing it with learned potentials", "space_group": "P6_3mc", "cell": {"a": 3.784, "c": 36.371}, "sites": [["Al", "2a", 0, 0, 0], ["Al", "2a", 0, 0, 0.0704], ["Al", "2b", "1/3", "2/3", 0.2495], ["Al", "2b", "1/3", "2/3", 0.3199], ["Se", "2a", 0, 0, 0.2184], ["Se", "2a", 0, 0, 0.3509], ["Se", "2b", "1/3", "2/3", 0.1014], ["Se", "2b", "1/3", "2/3", 0.9689]]}}, "notes_on_the_results": {"notes": ["DFT reaches this structure both by itself and after a learned potential has taken the relaxation's first steps. No distortion of lower symmetry was looked for, except any that an order of spins or orbitals brings, so the crystal may be unstable against one.", "The crystal's relaxation moved far from the starting structure.", "Through its 3 Se, each Al shares corners with 6 Al (Al–Se–Al 100°).", "The strongest bonds, judged by their lengths, form layers, and the shortest contact between those is Se–Se at 3.99 Å.", "The Al₂Se₃ in the mixture lies 5 meV per atom below a measured form, which is in space group Cc (COD 2310488).", "Another structure of this formula, one built by analogy with a form of GaSe, in space group R3m, is level with the crystal, and has nearly the same volume.", "No moments survive from a start with parallel spins.", "The band gap is indirect, from Γ to M. The least direct gap lies at Γ."]}, "run_times": {"relaxation_and_ground_state": ["The learned potential PET-MAD, first guess at the structure, which DFT may not use (16 atoms): 18 s on 4 vCPUs (AMD EPYC).", "r²SCAN+rVV10 single point, 2 runs (16 atoms, 36 k-points, spin-polarised): 23 to 26 s each on 4 vCPUs (AMD EPYC).", "r²SCAN+rVV10 relaxation, 2 runs (16 atoms): 11 s (36 k-points, 7 steps) and 11 s (200 k-points, 4 steps) on 16 vCPUs (AMD EPYC).", "r²SCAN+rVV10 relaxation, 2 runs (16 atoms, 27 k-points): 22 s (6 steps) and 22 s (5 steps) on 4 vCPUs (AMD EPYC).", "r²SCAN+rVV10 single point with band energies, 2 runs (16 atoms, 36 k-points): 10 s (bands at 32 k-points) and 11 s (bands at 42 k-points) on 16 vCPUs (AMD EPYC).", "r²SCAN+rVV10 single point with band energies (16 atoms, 36 k-points, bands at 10 k-points): 15 s on 4 vCPUs (AMD EPYC).", "Together these used 20 vCPU-minutes."]}}